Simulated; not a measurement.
{"formula": "Co3O4", "space_group": "Fd-3m", "property": "the optical frequencies, with the atoms that move in each", "method": {"name": "lattice dynamics at Γ, starting from the crystal as relaxed in BEEF-vdW", "program": "VASP 6.6.1", "run_in": "BEEF-vdW", "as_run": ["VASP calculated the vibrations at Γ from displacements in BEEF-vdW, for the relaxed crystal, in its magnetic order."], "in_general": "The harmonic frequencies at the zone centre of the primitive cell are calculated in the ground state's own method and magnetic order, for a metal or an insulator. They leave out the longitudinal shift, anharmonicity and the rest of the zone, so they can't show that a crystal is stable. Against 15 or more crystals' measurements, r²SCAN's and HSE06's highest frequency was typically 2 or 3% off, more if soft. Our DFT code gives the force constants, or VASP the forces on displaced atoms, from which our own scripts take them. The scripts impose the crystal's symmetry and the acoustic sum rule, and find the modes."}, "notes": ["VASP calculated the vibrations at Γ from displacements in BEEF-vdW, for the relaxed crystal, in its magnetic order."], "values": {"lowest_optical_vibration_at_Γ_in_cm⁻¹": 181, "highest_vibration_at_Γ_without_the_longitudinal_shift_in_cm⁻¹": 617}, "structure": {"origin_choice": 2, "cell": {"a": 8.163}, "sites": [["Co", "8a", 0.125, 0.125, 0.125], ["Co", "16d", 0.5, 0.5, 0.5], ["O", "32e", 0.2631, 0.2631, 0.2631]], "relaxed_in": "BEEF-vdW", "starting_structure": "a measured one from the Crystallography Open Database"}, "notes_on_the_results": {"notes": ["Optical vibrations at Γ in cm⁻¹, each with the element that has the largest share of its kinetic energy: 181 (×3, 93% Co), 208 (×3, 89% Co), 226 (×3, 81% Co), 333 (×2, 99% Co), 361 (×3, 93% Co), 414 (×3, 100% O), 439 (100% Co), 442 (×2, 100% O), 477 (×3, 95% O), 478 (×3, 81% O), 499 (×2, 99% O), 516 (×3, 68% O), 556 (×3, 98% O), 582 (×3, 88% O), 610 (100% O), 617 (100% O). In a polar crystal these are the transverse frequencies.", "Each element's frequency in cm⁻¹, if one of its atoms moved in every primitive cell, all in step, with the other atoms held, as a root mean square over sites and directions: Co 305 and O 491. The root mean square of all the frequencies at Γ, with the three acoustic ones as zero, is 421 cm⁻¹."]}, "run_times": {"this_calculation": ["VASP, BEEF-vdW forces in one displaced cell for Γ phonons, 4 runs (14 atoms, 7×7×7 k-mesh, spin-polarised): 14 to 17 min each on 16 vCPUs, summing to 59 min."]}}